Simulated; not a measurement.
{"film": "amorphous In–Ga–Zn oxide (In:Ga:Zn = 1:4:1)", "defect": "one H in an oxygen vacancy", "method": "Plane-wave PAW DFT in VASP 6.6.1, with the potentials In_d, Ga_d_GW, Zn, O and H, at 450 eV, in a periodic amorphous cell of about 72 metal atoms, made self-consistent at the one k-point (¼, ¼, ¼). Each run begins with a rough one in PBEsol, which in a charged cell gives a BRMIX warning, as it starts from neutral atoms. Every run is a single point at a structure that r²SCAN relaxed in our DFT code, in a cell that a learned potential had quenched. A defect's structure is a minimum from a search about one site. It needn't be the lowest there, nor its charge the stable one. The cell has one defect for about 100 O, and a uniform background cancels any charge. Its O are matched to the perfect film's by the least movement, which also names any vacant site, and a distance from the defect is from the nearest of that site and its H. r²SCAN and LAK are meta-GGAs, and HSE06 is a screened hybrid. A hyperfine coupling, as ESR or ENDOR sees it, is between the cell's one unpaired electron and a nucleus, with the atoms at rest, scalar relativity and no spin–orbit coupling. It has an isotropic (Fermi contact) part and a dipolar one, and its principal values include both. The core's polarisation is included for O, and left out for the metals. The nuclear g-factors are 5.586 for ¹H, −0.758 for ¹⁷O, 1.231 for ¹¹⁵In, 1.344 for ⁶⁹Ga and 0.350 for ⁶⁷Zn, from PySCF's table. An atom's spin is that within its own sphere, so the atoms' spins add up to less than one, and H's small sphere holds only about 37% of a neutral H atom's. The spread is the share of the atoms over which the spin lies, by the participation ratio of their spins' sizes. The pattern's standard deviation is that in field of all the ESR lines together, resolved splittings included, from the couplings of all the cell's In, Ga and H, taken as those isotopes, over all directions, at a g of 2 and in a much greater field. It isn't one line's width, and where one nucleus gives most of it, ESR may see separate lines. In, Ga and Zn count as bonded to O within 2.65, 2.35 and 2.5 Å, and to H within 2.45, 2.2 and 2.25, and H to O within 1.3.", "film's_making": "The film is modelled by 8 cubic, periodic and stoichiometric cells of 174 atoms, with no surface and no hydrogen of their own. A learned potential cooled each from a melt, at 10 K/ps from 1,900 to 700 K, at no pressure. r²SCAN relaxed the cells to zero pressure, though a cube keeps a shear stress of about 1 GPa, and aged them: it put a vacancy (neutral, and +2) or a proton at each O, or a hydride beside each metal atom, relaxed, undid that and relaxed again, and kept any form that was over 0.04 eV lower with no O–O or metal–metal bond. A wider search can still find lower ones. A sputtered or ALD film isn't made so, and its structure may differ.", "known_errors": "Such a form is almost never the stable one, and many sites have none. Of about 2,100, 99% lay over the mean of the two neighbouring charges in HSE06, and a neutral H atom by 1.7 to 3.2 eV. In eight small radicals in r²SCAN, each element's largest principal values were on average within 3% of those of PySCF with all electrons. In another, whose spin lies in a p orbital of O, r²SCAN's isotropic part there was 50% too large, and HSE06's 4%. At a Zn with spin in its d shell, the core's term that is left out can exceed the isotropic coupling. In six defects' cells in r²SCAN, four k-points moved the largest isotropic coupling by at most 3%, though in three the gap closed, so a larger cell, which wasn't tried, might not hold the electron so. LAK's and HSE06's values are at r²SCAN's structure, and would differ at their own. No second code has repeated a film.", "lab_check": "Against the largest principal values at ten nuclei, of interstitial Zn in ZnSe, H in CaF₂, muonium in MgO and the radicals ZnH, GaO and InO, HSE06's median miss was 5%, with eight within 30%, which passes our bars of 15% and three quarters. r²SCAN's was 5%, and LAK's 6%. But the only Ga and In among them, in GaO and InO, were 46 and 68% too small in HSE06, 30 and 44% in r²SCAN, and 10 and 12% in LAK. We found no measured coupling of a vacancy, or in a film.", "series": "Hyperfine couplings: single H atoms in oxygen vacancies in amorphous In–Ga–Zn oxide (In:Ga:Zn = 1:4:1)", "cell": {"name": "cell 8, site 91", "atoms_with_no_defect": "In12 Ga48 Zn12 O102", "side_Å": 12.8, "film's_density_g/cm³": 5.53}, "charge": "0", "hydrogen_is": "H on metal", "metals_about_the_vacant_site_in_the_perfect_film": "InGaZn", "atoms_within_4_Å_of_the_defect_or_described_below,_by_their_numbers_in_this_cell,_xyz_in_Å": "the vacant site: 0.13 -0.28 -0.07; H 173: 0.00 0.00 0.00; Ga 19: -0.97 0.89 -1.05; In 0: 0.87 -1.26 1.32; Zn 63: 0.14 -1.90 -1.71; O 87: -0.30 -0.22 -2.58; O 101: -2.68 0.08 -0.98; O 150: -1.40 2.50 -0.19; O 74: 1.73 -2.72 -0.63; O 145: 0.66 0.08 2.95; O 147: 1.53 2.65 -0.07; O 158: -1.49 -2.76 -0.94; O 134: -1.57 -1.62 2.28; O 129: -2.45 0.67 1.95; O 140: 2.98 -0.99 1.29; O 159: 2.30 1.09 -2.07; Ga 57: -1.17 0.04 3.13; O 157: -0.21 2.38 -2.42; Ga 55: 0.80 1.13 -3.39; Ga 56: -3.04 -1.70 -1.31; Ga 21: -2.72 2.31 1.13; Ga 15: 3.53 -2.07 -0.08; Ga 44: 0.09 3.70 -1.08; Ga 23: -3.41 -1.00 1.77; In 6: 0.94 -4.42 0.45; In 2: 1.66 -3.93 4.10", "about_this_form": ["A wider search in r²SCAN has since found a lower form at this site and charge.", "In r²SCAN this form's highest filled level lies over the conduction edge or within 0.3 eV of it, so in a larger cell the band may take its electrons."], "electrons": "one more than O²⁻, OH⁻, H⁻ and H₂ need", "spin's_spread": {"r²SCAN": 0.058, "LAK": 0.05, "HSE06": 0.04}, "atom_with_the_most_spin_in_its_sphere": {"r²SCAN": "In 0", "LAK": "In 0", "HSE06": "In 0"}, "nuclei,_which_are_any_H_and_the_atoms_with_the_most_spin_or_contact_density": [{"nucleus": "¹H of atom 173", "neighbours_(and_how_many_O_each_metal_has)": "Ga at 1.68 Å (4 O), In at 2.02 Å (5 O); nearest O at 2.60 and 2.85 Å", "spin_in_s,_p_and_d": {"r²SCAN": "0.013 0.002 0.000", "LAK": "0.011 0.003 0.000", "HSE06": "0.012 0.003 0.000"}, "isotropic_coupling_MHz": {"r²SCAN": 51.7, "LAK": 41.4, "HSE06": 48.0}, "principal_values_MHz": {"r²SCAN": [45.7, 46.1, 63.3], "LAK": [34.6, 35.1, 54.6], "HSE06": [41.0, 41.4, 61.4]}}, {"nucleus": "¹¹⁵In of atom 0", "neighbours": "O at 2.12, 2.12, 2.50, 2.58 and 2.65 Å; H at 2.02 Å; nearest metal Ga at 3.03 Å", "from_the_defect_Å": 1.86, "in_the_perfect_film": "O at 2.08, 2.08, 2.14, 2.23, 2.38 and 2.39 Å; nearest metal Zn at 3.24 Å", "moved_from_there_Å": 2.11, "spin_in_s,_p_and_d": {"r²SCAN": "0.169 0.033 -0.002", "LAK": "0.189 0.040 -0.006", "HSE06": "0.217 0.035 -0.001"}, "isotropic_coupling_MHz": {"r²SCAN": 5587, "LAK": 6061, "HSE06": 6445}, "principal_values_MHz": {"r²SCAN": [5555, 5557, 5649], "LAK": [6022, 6023, 6137], "HSE06": [6405, 6409, 6522]}}, {"nucleus": "¹⁷O of atom 74", "neighbours_(and_how_many_O_each_metal_has)": "Ga at 1.99 Å (4 O), Zn at 2.09 Å (4 O), In at 2.17 Å (5 O), Ga at 2.24 Å (6 O), In at 2.58 Å (5 O)", "from_the_defect_Å": 2.97, "in_the_perfect_film": "Ga at 1.94 Å (4 O), Zn at 2.11 Å (5 O), In at 2.11 Å (4 O), Ga at 2.12 Å (6 O)", "moved_from_there_Å": 0.17, "spin_in_s,_p_and_d": {"r²SCAN": "0.014 0.049 0.000", "LAK": "0.014 0.056 0.000", "HSE06": "0.016 0.051 0.000"}, "isotropic_coupling_MHz": {"r²SCAN": -135, "LAK": -138, "HSE06": -150}, "principal_values_MHz": {"r²SCAN": [-124, -126, -156], "LAK": [-127, -128, -159], "HSE06": [-137, -139, -174]}}, {"nucleus": "⁶⁹Ga of atom 19", "neighbours": "O at 1.87, 1.88, 2.00 and 2.17 Å; H at 1.68 Å; nearest metal Ga at 2.94 Å", "from_the_defect_Å": 1.68, "in_the_perfect_film": "O at 1.82, 1.85, 1.87 and 1.94 Å; nearest metal Zn at 2.77 Å", "moved_from_there_Å": 0.24, "spin_in_s,_p_and_d": {"r²SCAN": "0.021 0.025 0.004", "LAK": "0.023 0.026 0.004", "HSE06": "0.025 0.028 0.005"}, "isotropic_coupling_MHz": {"r²SCAN": 419, "LAK": 450, "HSE06": 473}, "principal_values_MHz": {"r²SCAN": [402, 403, 452], "LAK": [432, 433, 485], "HSE06": [455, 456, 510]}}, {"nucleus": "¹⁷O of atom 140", "neighbours_(and_how_many_O_each_metal_has)": "Ga at 1.83 Å (4 O), Zn at 1.98 Å (5 O), In at 2.12 Å (5 O)", "from_the_defect_Å": 3.23, "in_the_perfect_film": "Ga at 1.83 Å (4 O), Zn at 1.94 Å (5 O), In at 2.08 Å (6 O)", "moved_from_there_Å": 0.28, "spin_in_s,_p_and_d": {"r²SCAN": "0.007 0.031 0.000", "LAK": "0.007 0.034 0.000", "HSE06": "0.008 0.035 0.000"}, "isotropic_coupling_MHz": {"r²SCAN": -62.9, "LAK": -62.6, "HSE06": -67.7}, "principal_values_MHz": {"r²SCAN": [-56.2, -56.5, -76.0], "LAK": [-56.1, -56.4, -75.3], "HSE06": [-59.6, -60.2, -83.1]}}, {"nucleus": "¹¹⁵In of atom 6", "neighbours": "O at 2.04, 2.06, 2.17, 2.22 and 2.57 Å; nearest metal Ga at 3.23 Å", "from_the_defect_Å": 4.25, "in_the_perfect_film": "O at 2.05, 2.07, 2.10 and 2.11 Å; nearest metal Ga at 3.27 Å", "moved_from_there_Å": 0.15, "spin_in_s,_p_and_d": {"r²SCAN": "0.029 0.003 0.000", "LAK": "0.026 0.001 -0.001", "HSE06": "0.029 0.003 0.000"}, "isotropic_coupling_MHz": {"r²SCAN": 945, "LAK": 794, "HSE06": 849}, "principal_values_MHz": {"r²SCAN": [940, 943, 953], "LAK": [789, 792, 801], "HSE06": [843, 846, 858]}}, {"nucleus": "¹¹⁵In of atom 2", "neighbours": "O at 2.08, 2.11, 2.12, 2.16 and 2.16 Å; nearest metal Ga at 3.10 Å", "from_the_defect_Å": 5.75, "in_the_perfect_film": "O at 2.09, 2.09, 2.10, 2.12 and 2.16 Å; nearest metal Ga at 3.08 Å", "moved_from_there_Å": 0.05, "spin_in_s,_p_and_d": {"r²SCAN": "0.011 0.002 0.000", "LAK": "0.010 0.002 0.000", "HSE06": "0.010 0.003 0.000"}, "isotropic_coupling_MHz": {"r²SCAN": 339, "LAK": 284, "HSE06": 273}, "principal_values_MHz": {"r²SCAN": [336, 336, 345], "LAK": [280, 281, 290], "HSE06": [270, 270, 281]}}], "ESR_pattern's_standard_deviation_mT": {"whole": {"r²SCAN": 582.9, "LAK": 628.3, "HSE06": 668.0}, "without_the_nucleus_that_adds_most": {"r²SCAN": 105.5, "LAK": 89.2, "HSE06": 94.0}}, "run_times": ["r²SCAN single point with spin, and hyperfine couplings, in VASP (174 atoms): 1,525 s on 16 vCPUs (Intel Xeon).", "LAK single point with spin, and hyperfine couplings, in VASP (174 atoms): 2,021 s on 16 vCPUs (AMD EPYC).", "HSE06 single point with spin, and hyperfine couplings, in VASP (174 atoms): 3,426 s on 32 vCPUs (Intel Xeon)."]}